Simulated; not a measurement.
{"formula": "CsLi2OsBr8", "space_group": "P-1", "property": "Mössbauer parameters", "of": {"nucleus": "189Os"}, "method": {"name": "r²SCAN+rVV10", "program": "dft", "known_error": "These runs use the DFT code's usual PAW data, as the ground state did."}, "notes": ["The parameters are for atoms at rest. Velocities are for the γ ray of 36.2 keV. The coupling is eQVzz, for the ground level's tabulated quadrupole moment Q of +860 mb (Stone, IAEA, INDC(NDS)-0833, 2021).", "The hyperfine field rests on the calculated magnetic order, leaves out its orbital and dipolar parts, which can be as large, and isn't given as a value. It has hardly been tested at this nucleus, and may be several times off.", "The isomer shift is against a source of ¹⁸⁹Ir, from the density at the nucleus by a straight line that is fitted to the measured shifts of 5 sites. So few sites, none of them in an alloy, make the known error itself unsure, and three of them are complex ions, which we calculated in salts of our own choice. We haven't compared this nucleus's calculated couplings with measured ones.", "Spin–orbit coupling is left out, which can move the gradients at and beside Os. In our tests it moved some heavy elements' by next to nothing, and Bi's in Bi₂Se₃ by over half.", "The gradients are those of the magnetic state, whose order, uneven filling of the orbitals or slight distortion can give a site a gradient or an asymmetry that the structure's symmetry forbids.", "The gradient at Os depends on how its open d shell is filled, which spin–orbit coupling, left out here, can change. In our tests on four salts of Fe with nearly degenerate d orbitals, the splittings were mostly 1.6 to 3 times too large.", "The remaining notes are on the crystal's structure and ground state.", "Without a U, the gap in r²SCAN+rVV10 of a compound with moments on an open d shell can be several times too narrow.", "With spin–orbit coupling a gap in r²SCAN+rVV10 is usually too narrow, so it needn't be nearer the real one than the gap without.", "The magnetic orders were compared without spin–orbit coupling, which is strong on Os, and can change which is lowest.", "r²SCAN+rVV10 can choose the wrong magnetic order, or give one to a crystal that really has none."], "structure": {"cell": {"a": 6.558, "b": 6.784, "c": 8.286, "alpha": 74.59, "beta": 85.22, "gamma": 83.88}, "sites": [["Cs", "1a", 0, 0, 0], ["Li", "2i", 0.4659, 0.4697, 0.8319], ["Os", "1g", 0, 0.5, 0.5], ["Br", "2i", 0.0719, 0.5416, 0.7788], ["Br", "2i", 0.2135, 0.1751, 0.5504], ["Br", "2i", 0.2999, 0.6939, 0.3732], ["Br", "2i", 0.4718, 0.2131, 0.1059]], "relaxed_in": "r²SCAN+rVV10", "starting_structure": "a calculated one from the Alexandria database"}, "values": {"sites": {"Os": {"isomer_shift_mm_per_s": 0.4, "quadrupole_coupling_mm_per_s": -9.0, "Vzz_1e21_V_per_m2": -12.6, "asymmetry": 0.21, "Vzz_axis": "towards a neighbouring Br", "contact_hyperfine_field_T": null}}}, "ground_state": {"method": "r²SCAN+rVV10", "program": "dft", "energy_above_hull_meV_per_atom": 49, "magnetic_order": "antiferromagnetic"}, "notes_on_the_results": {"notes": ["At Os the calculation gives a contact hyperfine field of size 50.2 T.", "By Löwdin's projections in the DFT code, Os's d orbitals hold 6.35 electrons, and dxy + dx²−y² − (dxz + dyz)/2 − dz² is −0.05, with z along the axis of Vzz. These counts move charge from anions to cations, so they compare only between sites with like neighbours, and to about 0.03 electron. A positive imbalance makes Vzz more positive, but uneven p orbitals, which aren't counted, often outweigh it."]}, "run_times": {"this_property": ["r²SCAN+rVV10 single point with electric field gradients (24 atoms, 60 k-points, spin-polarised): 3.3 min on 4 vCPUs (Intel Xeon).", "r²SCAN+rVV10 single point (24 atoms, 60 k-points, spin-polarised): 2.2 min on 16 vCPUs (Intel Xeon).", "Together these used 48 vCPU-minutes."]}}